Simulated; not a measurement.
{"formula": "LaPdO3", "space_group": "Pnma", "property": "surface energy and work function", "of": {"face": "(0 1 0)", "terminations": ["LaO, with O at 1.57 Å beneath it as cut", "O, with Pd at 0.38 Å beneath it as cut"]}, "method": {"name": "r²SCAN on a slab", "program": "dft", "known_error": "In our r²SCAN tests, work functions were 0.2 eV too low on average and up to 0.7 (37 faces of 16 crystals), and five elements' mean surface energies within 21% of measurement; compounds' are untested."}, "notes": ["The surface stress is rough: in our test on one face of a metal, it went from 0.8 to 1.9 N/m with the mesh and the thickness.", "The cut breaks 18.0 La–O (2.45 to 2.75 Å) and 6.0 Pd–O (2.04 Å) bonds per nm², for the two new faces together.", "The slab's two sides differ, so its energy and stress are their means, and any pair of numbers is in the order of the terminations.", "The slab is bare and stoichiometric. A learned potential (PET-OMat) chose its cut and starting positions, from which r²SCAN relaxed it, with its middle held. A reconstruction may have been missed, and no other thickness was tried."], "values": {"mean_surface_energy_J_per_m2": 1.5, "work_function_eV": [2.25, 5.84], "mean_tensile_surface_stress_averaged_over_directions_N_per_m": 3.1, "outer_atoms_move_out_from_slab_middle_A": [{"La": -0.26, "O": 0.17}, {"O": -0.43}]}, "structure": {"cell": {"a": 5.919, "b": 7.805, "c": 5.632}, "sites": [["La", "4c", 0.0633, 0.25, 0.4833], ["Pd", "4a", 0, 0, 0], ["O", "4c", 0.467, 0.25, 0.6017], ["O", "8d", 0.2031, 0.5482, 0.6996]], "relaxed_in": "r²SCAN", "starting_structure": "a measured one from the Crystallography Open Database", "slab": {"atoms": 40, "thickness_A": 15.6, "surface_cell": {"a": 5.63, "b": 5.92, "gamma": 90.0}}}, "ground_state": {"method": "r²SCAN", "program": "dft", "energy_above_hull_meV_per_atom": 41, "magnetic_order": "none"}, "notes_on_the_results": {"notes": ["Another cut of this face gives 1.48 J/m², as the mean of its two sides."]}, "run_times": {"this_property": ["The learned potential PET-OMat, first guess at the structure, which DFT may not use (20 atoms): 10 s on 4 vCPUs (AMD EPYC).", "The learned potential PET-OMat, screening and relaxations of candidate slabs, 4 runs: from 82 s (at most 112 atoms, 1 face) to 6.9 min (at most 112 atoms, 12 faces) on 16 vCPUs, summing to 13 min.", "r²SCAN relaxation in a fixed cell, 4 runs (cell with vacuum): from 44 s (40 atoms, 35 k-points, 6 steps) to 3.9 min (80 atoms, 28 k-points, 9 steps) on 16 vCPUs (AMD EPYC), summing to 6.9 min.", "r²SCAN single point, 8 runs: from 25 s (20 atoms, 840 k-points) to 3.5 min (80 atoms, 50 k-points, cell with vacuum) on 16 vCPUs (AMD EPYC), summing to 8.8 min.", "r²SCAN single point with band energies, 2 runs (40 atoms, 70 k-points, bands at 22 k-points, cell with vacuum): 69 to 75 s each on 16 vCPUs.", "Together these used 8.2 vCPU-hours.", "These runs were for 4 cuts of its faces together."]}}